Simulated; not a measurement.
{"formula": "Ca7MgZn2", "space_group": "I4/mmm", "property": "magnetic moments under pressure", "method": {"name": "r²SCAN, from cells of slightly less and more volume with the shape and atoms relaxed, at 0 K", "program": "dft", "known_error": "In our tests of r²SCAN on three strongly magnetic metals, the net moment's fall with pressure was within 12% of the measured one in two of them, but three times too small in YFe₂, and in 29 crystals whose d ln m/d ln V was 1 or more, another meta-GGA found no magnetic order in half, and typically differed by a factor of two in the rest."}, "notes": ["The remaining notes are on the crystal's structure and ground state.", "r²SCAN can give a metal moments that are too large, or that the real one lacks, and can choose the wrong order."], "caution": "The crystal's structure or ground state is in some doubt; see the notes after the results.", "values": {"log_moment_slope_with_log_volume": -0.25, "hydrostatic_bulk_modulus_GPa": 23.3}, "structure": {"cell": {"a": 5.202, "c": 25.25}, "sites": [["Ca", "2a", 0, 0, 0], ["Ca", "4d", 0, 0.5, 0.25], ["Ca", "8g", 0, 0.5, 0.1079], ["Mg", "2b", 0, 0, 0.5], ["Zn", "4e", 0, 0, 0.1743]], "relaxed_in": "r²SCAN", "starting_structure": "a calculated one from the Alexandria database"}, "ground_state": {"method": "r²SCAN", "program": "dft", "energy_above_hull_meV_per_atom": 84, "magnetic_order": "ferromagnetic", "kind_of_order_is_decided_in_this_method": false}, "notes_on_the_results": {"notes": ["With 2% less and more volume (steps of 0.02 in ln V), and the shape and atoms relaxed, in the same magnetic order, the pressure changes by +0.48 and −0.45 GPa, which is a bulk modulus of 23.3 GPa. Each 1% of volume changes a by 0.33% and c by 0.34%.", "The integral of the spin density's size, which is 0.31 μB per atom, changes by +0.48% when squeezed and by −0.53% when stretched, so d ln m/d ln V is −0.25. The net moment changes by +0.019 and −0.021 μB per formula unit.", "The remaining notes are on the crystal's structure and ground state.", "The magnetic order is undecided, since the lowest states are too close to rank with confidence."]}, "run_times": {"this_property": ["r²SCAN relaxation in a fixed cell, 5 runs (10 atoms, 256 k-points, spin-polarised): from 26 s (2 steps) to 2.2 min (3 steps) on 16 vCPUs (Intel Xeon), summing to 4.2 min."]}}